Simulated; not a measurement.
{"formula": "LaScO3", "space_group": "Pnma", "property": "phonon spectrum", "method": {"name": "harmonic phonons by finite displacements in r²SCAN", "program": "The DFT code for the forces and phonopy 4.13 for the interpolation, with our own scripts for the force constants and sums", "known_error": "In our tests of r²SCAN on insulators without moments, the highest optical frequency at Γ, without any longitudinal shift, was typically 1.3% from the measured one (91 crystals) and the entropy at 298 K 1.2% (62), with nine in ten within about 6 and 4%, but one soft polar mode was 30% too low."}, "notes": ["The force constants are from frozen waves at 8 distinct wavevectors, on a superlattice that is at least 11 Å across.", "The LO–TO splitting is from Born charges and ε∞ found by perturbation theory with r²SCAN.", "The sums over the modes are given whether or not the crystal survives to each temperature, and leave out anharmonicity and thermal expansion.", "An instability between the calculated wavevectors could be missed, as could a weak one to a uniform strain.", "The Debye temperature is that of a Debye spectrum with the same mean frequency, and can lie far from the usual one, which rests on the sound waves.", "The dispersion's lines are in the reciprocal axes of the conventional cell, and run from Γ up to the wave that doubles the primitive cell. A point with * is interpolated, which is least sure for the lowest branches, and can make a real mode imaginary. At ζ = 0 the longitudinal modes have their shift for that direction.", "Wavevectors q are in the reciprocal axes of the conventional cell.", "The remaining notes are on the crystal's structure and ground state.", "The gap in r²SCAN is typically 20 to 30% too narrow, by our tests."], "structure": {"cell": {"a": 5.795, "b": 8.097, "c": 5.678}, "sites": [["La", "4c", 0.0439, 0.25, 0.4891], ["Sc", "4a", 0, 0, 0], ["O", "4c", 0.4678, 0.25, 0.5979], ["O", "8d", 0.2041, 0.5521, 0.7042]], "relaxed_in": "r²SCAN", "starting_structure": "a measured one from the Crystallography Open Database"}, "values": {"has_imaginary_modes": false, "highest_frequency_cm-1": 669, "optical_frequencies_at_gamma_cm-1": [92, 102, 105, 107, 112, 119, 123, 138, 144, 149, 158, 162, 167, 170, 187, 197, 215, 226, 229, 248, 252, 275, 277, 277, 286, 292, 309, 311, 312, 321, 323, 324, 338, 346, 354, 354, 358, 383, 401, 406, 411, 414, 440, 447, 459, 471, 471, 475, 477, 478, 480, 493, 502, 530, 612, 651, 669], "frequencies_at_zone_boundary_cm-1": {"q = (1/2, 0, 1/2)": [72, 72, 84, 84, 89, 89, 104, 104, 104, 104, 152, 152, 170, 170, 191, 191, 205, 205, 226, 226, 238, 238, 241, 241, 243, 243, 284, 284, 287, 287, 302, 302, 322, 322, 338, 338, 341, 341, 353, 353, 401, 401, 406, 406, 446, 446, 472, 472, 474, 474, 478, 478, 488, 488, 540, 540, 621, 621, 647, 647], "q = (0, 1/2, 0)": [73, 73, 74, 74, 96, 96, 108, 108, 127, 127, 128, 128, 158, 158, 166, 166, 187, 187, 222, 222, 222, 222, 264, 264, 267, 267, 291, 291, 304, 304, 311, 311, 322, 322, 328, 328, 351, 351, 358, 358, 406, 406, 410, 410, 461, 461, 464, 464, 470, 470, 478, 478, 489, 489, 491, 491, 630, 630, 663, 663], "q = (1/2, 1/2, 0)": [80, 80, 80, 80, 93, 93, 93, 93, 120, 120, 120, 120, 187, 187, 187, 187, 199, 199, 199, 199, 259, 259, 259, 259, 285, 285, 285, 285, 310, 310, 310, 310, 332, 332, 332, 332, 359, 359, 359, 359, 382, 382, 382, 382, 466, 466, 466, 466, 478, 478, 478, 478, 490, 490, 490, 490, 652, 652, 652, 652], "q = (1/2, 0, 0)": [83, 83, 91, 91, 96, 96, 103, 103, 114, 114, 120, 120, 169, 169, 194, 194, 196, 196, 211, 211, 235, 235, 259, 259, 285, 285, 285, 285, 293, 293, 322, 322, 328, 328, 335, 335, 357, 357, 367, 367, 378, 378, 385, 385, 467, 467, 469, 469, 472, 472, 476, 476, 490, 490, 501, 501, 646, 646, 650, 650], "q = (0, 0, 1/2)": [83, 83, 89, 89, 90, 90, 102, 102, 111, 111, 134, 134, 161, 161, 166, 166, 217, 217, 221, 221, 228, 228, 235, 235, 257, 257, 297, 297, 305, 305, 312, 312, 327, 327, 331, 331, 342, 342, 369, 369, 382, 382, 383, 383, 457, 457, 468, 468, 468, 468, 476, 476, 507, 507, 518, 518, 646, 646, 653, 653], "q = (1/2, 1/2, 1/2)": [85, 85, 85, 85, 94, 94, 94, 94, 121, 121, 121, 121, 202, 202, 202, 202, 205, 205, 205, 205, 222, 222, 222, 222, 283, 283, 283, 283, 289, 289, 289, 289, 332, 332, 332, 332, 369, 369, 369, 369, 381, 381, 381, 381, 458, 458, 458, 458, 477, 477, 477, 477, 515, 515, 515, 515, 639, 639, 639, 639], "q = (0, 1/2, 1/2)": [87, 87, 90, 90, 94, 94, 100, 100, 105, 105, 119, 119, 161, 161, 173, 173, 207, 207, 226, 226, 236, 236, 249, 249, 275, 275, 281, 281, 302, 302, 321, 321, 322, 322, 327, 327, 352, 352, 359, 359, 372, 372, 389, 389, 461, 461, 465, 465, 471, 471, 476, 476, 506, 506, 515, 515, 649, 649, 656, 656]}, "dispersion_cm-1": {"(ζ, 0, 0)": {"ζ = 0": [0, 0, 0, 92, 102, 107, 107, 112, 119, 123, 138, 144, 149, 158, 162, 170, 187, 197, 208, 215, 228, 229, 248, 252, 277, 277, 286, 292, 292, 309, 311, 314, 323, 324, 338, 346, 353, 354, 358, 383, 401, 405, 406, 411, 438, 440, 447, 459, 471, 475, 477, 478, 480, 493, 502, 529, 612, 648, 651, 669], "ζ = 1/4*": [51, 56, 76, 95, 98, 104, 110, 112, 113, 120, 124, 129, 153, 170, 173, 174, 195, 207, 209, 221, 222, 229, 252, 257, 272, 276, 283, 292, 299, 317, 318, 318, 323, 329, 339, 340, 344, 352, 354, 367, 396, 398, 399, 404, 448, 455, 460, 461, 470, 474, 475, 476, 481, 493, 505, 518, 624, 647, 649, 666], "ζ = 1/2": [83, 83, 91, 91, 96, 96, 103, 103, 114, 114, 120, 120, 169, 169, 194, 194, 196, 196, 211, 211, 235, 235, 259, 259, 285, 285, 285, 285, 293, 293, 322, 322, 328, 328, 335, 335, 357, 357, 367, 367, 378, 378, 385, 385, 467, 467, 469, 469, 472, 472, 476, 476, 490, 490, 501, 501, 646, 646, 650, 650]}, "(0, ζ, 0)": {"ζ = 0": [0, 0, 0, 92, 102, 105, 107, 112, 119, 123, 144, 149, 158, 162, 167, 170, 175, 197, 198, 215, 226, 229, 248, 252, 275, 277, 277, 286, 300, 309, 312, 321, 323, 324, 338, 346, 352, 353, 354, 383, 401, 406, 411, 414, 440, 441, 447, 459, 471, 471, 475, 478, 480, 493, 502, 530, 612, 639, 651, 669], "ζ = 1/4*": [40, 41, 66, 92, 95, 101, 106, 109, 114, 123, 139, 146, 158, 161, 164, 172, 176, 195, 207, 214, 226, 240, 245, 260, 272, 272, 273, 297, 301, 311, 312, 316, 320, 322, 335, 343, 345, 353, 355, 370, 402, 409, 410, 412, 448, 453, 456, 462, 469, 469, 476, 479, 479, 489, 498, 517, 619, 637, 655, 668], "ζ = 1/2": [73, 73, 74, 74, 96, 96, 108, 108, 127, 127, 128, 128, 158, 158, 166, 166, 187, 187, 222, 222, 222, 222, 264, 264, 267, 267, 291, 291, 304, 304, 311, 311, 322, 322, 328, 328, 351, 351, 358, 358, 406, 406, 410, 410, 461, 461, 464, 464, 470, 470, 478, 478, 489, 489, 491, 491, 630, 630, 663, 663]}, "(0, 0, ζ)": {"ζ = 0": [0, 0, 0, 92, 102, 105, 108, 112, 119, 123, 138, 144, 149, 162, 167, 170, 187, 197, 203, 215, 226, 229, 248, 255, 275, 277, 286, 289, 292, 309, 311, 312, 321, 324, 338, 343, 346, 354, 358, 381, 401, 406, 411, 414, 440, 447, 459, 471, 471, 475, 477, 478, 478, 480, 493, 530, 612, 651, 653, 669], "ζ = 1/4*": [51, 55, 91, 93, 94, 101, 107, 109, 113, 113, 123, 142, 145, 164, 171, 180, 197, 200, 203, 214, 221, 226, 250, 253, 265, 267, 289, 293, 301, 316, 317, 321, 324, 327, 333, 339, 341, 343, 351, 368, 386, 389, 402, 404, 451, 457, 457, 471, 471, 473, 475, 476, 488, 495, 510, 526, 627, 648, 650, 667], "ζ = 1/2": [83, 83, 89, 89, 90, 90, 102, 102, 111, 111, 134, 134, 161, 161, 166, 166, 217, 217, 221, 221, 228, 228, 235, 235, 257, 257, 297, 297, 305, 305, 312, 312, 327, 327, 331, 331, 342, 342, 369, 369, 382, 382, 383, 383, 457, 457, 468, 468, 468, 468, 476, 476, 507, 507, 518, 518, 646, 646, 653, 653]}}, "density_of_states": {"bin_width_cm-1": 40, "percent_of_modes": [0, 3, 14, 4, 8, 9, 6, 10, 11, 8, 1, 13, 6, 1, 0, 2, 5]}, "mean_frequency_cm-1": 311, "mean_frequency_by_element_cm-1": {"La": 128, "Sc": 300, "O": 376}, "debye_temperature_of_the_mean_frequency_K": 597, "widest_gap_cm-1": 72, "branch_groups": [{"branches": 44, "range_cm-1": [0, 414], "kinetic_energy_percent": {"O": 48, "La": 27, "Sc": 25}}, {"branches": 12, "range_cm-1": [438, 540], "kinetic_energy_percent": {"O": 93}}, {"branches": 4, "range_cm-1": [612, 669], "kinetic_energy_percent": {"O": 92}}], "zero_point_energy_meV_per_atom": 57.9, "vibrational_free_energy_meV_per_atom": {"50 K": 58, "100 K": 56, "200 K": 46, "298 K": 28, "600 K": -66, "1000 K": -246}, "vibrational_entropy_J_per_K_mol_atoms": {"50 K": 1.4, "100 K": 5.3, "200 K": 14.0, "298 K": 21.4, "600 K": 37.0, "1000 K": 49.2}, "isochoric_heat_capacity_J_per_K_mol_atoms": {"50 K": 3.2, "100 K": 8.7, "200 K": 16.6, "298 K": 20.2, "600 K": 23.6, "1000 K": 24.4}, "isochoric_specific_heat_at_298_K_J_per_g_K": 0.436, "mean_on_site_force_constant_N_per_m": {"La": 182, "Sc": 267, "O": 153}, "rms_displacement_along_one_axis_at_298_K_Å": {"La": 0.073, "Sc": 0.062, "O": 0.085}, "rms_displacement_along_one_axis_at_0_K_Å": {"La": 0.034, "Sc": 0.039, "O": 0.059}, "rms_displacement_by_axis_at_298_K_Å": {"La": {"a": 0.073, "b": 0.073, "c": 0.072}, "Sc": {"a": 0.062, "b": 0.061, "c": 0.062}, "O": {"a": 0.085, "b": 0.086, "c": 0.082}}}, "ground_state": {"method": "r²SCAN", "program": "dft", "energy_above_hull_meV_per_atom": 0, "magnetic_order": "none"}, "notes_on_the_results": {"notes": ["The optical frequencies at Γ are without the shift of the longitudinal modes, which takes none above the highest.", "The zone's boundary is listed only where a wave doubles the cell. The softest mode there has 84% of its kinetic energy on La and 10% on O."]}, "run_times": {"this_property": ["r²SCAN single point, 21 runs (20 atoms, 32 k-points): 11 to 34 s each on 4 vCPUs, summing to 6.4 min.", "r²SCAN single point, 60 runs (40 atoms, 16 k-points): 10 to 25 s each on 16 vCPUs, summing to 13 min.", "r²SCAN DFPT permittivity and Born charges with their ground state (20 atoms, 36 k-points, 144-point k-mesh for the field's response in a reduced basis): 2.5 min on 16 vCPUs (Intel Xeon).", "phonopy, phonon spectrum and thermal properties from given force constants (20 atoms): 8 s on 4 vCPUs (Intel Xeon).", "phonopy, phonon density of states from given force constants (20 atoms): 2 s on 4 vCPUs (Intel Xeon).", "phonopy, phonon dispersion from given force constants (20 atoms): 1 s on 4 vCPUs (Intel Xeon).", "Together these used 4.6 vCPU-hours."]}}